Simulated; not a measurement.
{"formula": "CaPd", "space_group": "Pm-3m", "property": "surface energy and work function", "of": {"face": "(1 1 1)", "termination": "half a plane of Ca, with Pd at 1.01 Å beneath it as cut"}, "method": {"name": "r²SCAN on a slab", "program": "dft", "known_error": "In our r²SCAN tests, work functions were 0.2 eV too low on average and up to 0.7 (37 faces of 16 crystals), and five elements' mean surface energies within 21% of measurement; compounds' are untested."}, "notes": ["The surface stress is rough: in our test on one face of a metal, it went from 0.8 to 1.9 N/m with the mesh and the thickness.", "The cut leaves half of one plane on each side, and a face that ends in a whole plane can have very different values.", "The cut breaks 28.2 Ca–Pd (3.03 Å), 14.1 Ca–Ca (3.50 Å) and 14.1 Pd–Pd (3.50 Å) bonds per nm², for the two new faces together.", "The slab is bare and stoichiometric. A learned potential (PET-OMat) chose its cut and starting positions, from which r²SCAN relaxed it. A reconstruction may have been missed, and no other thickness was tried.", "The remaining notes are on the crystal's structure and ground state.", "A real form can lie above another if it is made at high pressure or temperature. DFT can also misrank two forms, as r²SCAN puts rutile above anatase, and hcp Co above bcc."], "values": {"surface_energy_J_per_m2": 0.98, "work_function_eV": 2.66, "tensile_surface_stress_averaged_over_directions_N_per_m": 0.8, "outer_atoms_move_out_from_slab_middle_A": {"Ca": 0.0}}, "structure": {"cell": {"a": 3.504}, "sites": [["Ca", "1a", 0, 0, 0], ["Pd", "1b", 0.5, 0.5, 0.5]], "relaxed_in": "r²SCAN", "starting_structure": "a calculated one from the Materials Project", "slab": {"atoms": 32, "thickness_A": 16.2, "surface_cell": {"a": 4.96, "b": 8.58, "gamma": 90.0}}}, "ground_state": {"method": "r²SCAN", "program": "dft", "energy_above_hull_meV_per_atom": 11, "magnetic_order": "none"}, "notes_on_the_results": {"notes": ["Another cut of this face gives 0.97 J/m², as the mean of its two sides.", "Another cut of this face gives 0.9 J/m².", "The remaining notes are on the crystal's structure and ground state.", "The crystal lies 11 meV per atom above another structure of this formula, one built by analogy with a form of EuPd, in space group Cmcm."]}, "run_times": {"this_property": ["The learned potential PET-OMat, first guess at the structure, which DFT may not use (2 atoms): 9 s on 4 vCPUs (Intel Xeon).", "The learned potential PET-OMat, screening and relaxations of candidate slabs, 3 runs (at most 112 atoms): from 17 s (1 face) to 43 s (7 faces) on 16 vCPUs (Intel Xeon), summing to 83 s.", "r²SCAN relaxation in a fixed cell (12 atoms, 88 k-points, cell with vacuum, 4 steps): 29 s on 4 vCPUs (Intel Xeon 6975P-C).", "r²SCAN relaxation in a fixed cell (32 atoms, 40 k-points, cell with vacuum, 4 steps): 45 s on 16 vCPUs (AMD EPYC).", "r²SCAN single point, 4 runs: from 13 s (2 atoms, 4,752 k-points) to 2.3 min (32 atoms, 77 k-points, cell with vacuum) on 4 vCPUs, summing to 3.6 min.", "r²SCAN relaxation in a fixed cell (8 atoms, 121 k-points, cell with vacuum, 4 steps): 23 s on 4 vCPUs (AMD EPYC).", "r²SCAN relaxation in a fixed cell, 4 runs (cell with vacuum): from 10 s (16 atoms, 64 k-points, 4 steps) to 50 s (32 atoms, 40 k-points, 4 steps) on 16 vCPUs (AMD EPYC), summing to 98 s.", "r²SCAN single point, 6 runs: from 10 s (2 atoms, 3,993 k-points) to 33 s (8 atoms, 256 k-points, cell with vacuum) on 4 vCPUs (AMD EPYC), summing to 2.1 min.", "r²SCAN single point, 3 runs (cell with vacuum): from 14 s (16 atoms, 121 k-points) to 48 s (32 atoms, 77 k-points) on 16 vCPUs (AMD EPYC), summing to 85 s.", "Together these used 1.8 vCPU-hours.", "These runs were for 7 cuts of its faces together."]}}